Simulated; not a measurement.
{"formula": "SrEu2V2O8", "space_group": "R-3m", "property": "Mössbauer parameters", "of": {"nucleus": "151Eu"}, "method": {"name": "r²SCAN", "program": "dft", "known_error": "In our tests its isomer shifts missed 26 measured ones by 1.3 mm/s on average, of a range of 14."}, "notes": ["The parameters are for atoms at rest. Velocities are for the γ ray of 21.54 keV. The coupling is eQVzz, for the ground level's tabulated quadrupole moment Q of +903 mb (Stone, IAEA, INDC(NDS)-0833, 2021).", "The isomer shift is against EuF₃, from the density at the nucleus by a straight line that is fitted to the measured shifts of 26 sites. It spreads the shifts of Eu(II) about half as widely again as they are measured. For Eu(III) it has held only in oxides and a fluoride. Beside Cl and Br, r²SCAN left that ion partly divalent, and its shift 4 mm/s too low. We haven't compared this nucleus's calculated couplings with measured ones.", "Spin–orbit coupling is left out, which can move the gradients at and beside Eu. In our tests it moved some heavy elements' by next to nothing, and Bi's in Bi₂Se₃ by over half.", "The gradients are those of the magnetic state, whose order, uneven filling of the orbitals or slight distortion can give a site a gradient or an asymmetry that the structure's symmetry forbids.", "The remaining notes are on the crystal's structure and ground state.", "r²SCAN can make the volume of a compound of divalent Eu 5% too small.", "r²SCAN puts europium's filled 4f states too high, so the real gap may be much wider than r²SCAN's.", "r²SCAN can choose the wrong magnetic order, or give one to a crystal that really has none."], "values": {"sites": {"Eu": {"isomer_shift_mm_per_s": -11.7, "quadrupole_coupling_mm_per_s": -31.2, "Vzz_1e21_V_per_m2": -24.8, "asymmetry": 0, "Vzz_axis": "along c (towards a neighbouring O)"}}}, "structure": {"cell": {"a": 5.578, "c": 19.855}, "sites": [["Sr", "3a", 0, 0, 0], ["Eu", "6c", 0, 0, 0.2011], ["V", "6c", 0, 0, 0.4064], ["O", "6c", 0, 0, 0.3206], ["O", "18h", 0.166, 0.834, 0.1028]], "relaxed_in": "r²SCAN", "starting_structure": "a calculated one from the Open Quantum Materials Database"}, "ground_state": {"method": "r²SCAN", "program": "dft", "energy_above_hull_meV_per_atom": 12, "magnetic_order": "ferromagnetic"}, "notes_on_the_results": {"notes": ["No hyperfine field is given, since in our tests at Eu and Gd its contact part was 3 to 8 times the whole measured field."]}, "run_times": {"this_property": ["r²SCAN single point with electric field gradients (13 atoms, 242 k-points, spin-polarised): 1.9 min on 4 vCPUs (Intel Xeon)."]}}